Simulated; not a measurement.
{"formula": "Cs2BeSnTe4", "space_group": "Fddd", "property": "Mössbauer parameters", "of": {"nucleus": "119Sn"}, "method": {"name": "r²SCAN+rVV10", "program": "dft", "known_error": "In our tests its isomer shifts missed 27 measured ones by 0.12 mm/s on average, and its splittings were typically a quarter off, and too large for tin(II)."}, "notes": ["The parameters are for atoms at rest. Velocities are for the γ ray of 23.87 keV. The splitting has the sign of eQVzz, for the excited level's tabulated quadrupole moment Q of −132 mb (Stone, IAEA, INDC(NDS)-0833, 2021).", "The isomer shift is against CaSnO₃ or SnO₂, from the density at the nucleus by a straight line that is fitted to the measured shifts of 27 sites. How well it ranks similar crystals hasn't been tested.", "Spin–orbit coupling is left out, which can move the gradients at and beside Sn and Te. In our tests it moved some heavy elements' by next to nothing, and Bi's in Bi₂Se₃ by over half.", "The remaining notes are on the crystal's structure and ground state.", "The gap in r²SCAN+rVV10 is typically 20 to 30% too narrow, by our tests.", "With spin–orbit coupling a gap in r²SCAN+rVV10 is usually too narrow, so it needn't be nearer the real one than the gap without."], "values": {"sites": {"Sn": {"isomer_shift_mm_per_s": 1.69, "quadrupole_splitting_mm_per_s": -0.09, "Vzz_1e21_V_per_m2": 1.09, "asymmetry": 0.47, "Vzz_axis": "along b"}}}, "structure": {"origin_choice": 2, "cell": {"a": 6.671, "b": 14.556, "c": 26.598}, "sites": [["Cs", "16g", 0.125, 0.125, 0.3084], ["Be", "8a", 0.125, 0.125, 0.125], ["Sn", "8b", 0.125, 0.125, 0.625], ["Te", "32h", 0.0997, 0.2802, 0.4305]], "relaxed_in": "r²SCAN+rVV10", "starting_structure": "a calculated one from the Alexandria database"}, "ground_state": {"method": "r²SCAN+rVV10", "program": "dft", "energy_above_hull_meV_per_atom": 43, "magnetic_order": "none"}, "notes_on_the_results": {"notes": ["By Löwdin's projections, Sn's valence shell holds 1.30 s and 2.24 p electrons, of which the p orbital along the axis of Vzz holds 0.77 electrons, and the two across it 0.74 each on average. These counts move charge from anions to cations, so they compare only between sites with like neighbours, and to about 0.03 electron. In our tests an imbalance of under 0.2 electron followed the gradient poorly. In a few test crystals an s electron was worth about +3.6 mm/s of shift, and a p electron −0.4."]}, "run_times": {"this_property": ["r²SCAN+rVV10 single point with electric field gradients (16 atoms, 81 k-points): 23 s on 16 vCPUs (Intel Xeon).", "r²SCAN+rVV10 single point (16 atoms, 81 k-points): 29 s on 16 vCPUs (Intel Xeon).", "Together these used 14 vCPU-minutes."]}}